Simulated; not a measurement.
{"formula": "Sr6Nb2O11", "space_group": "P1", "property": "relaxed structure and formation energy", "method": {"name": "r²SCAN", "program": "dft", "known_error": "On oxides and halides in our tests, it missed measured formation enthalpies by 0.07 eV per atom and volumes by 1% on average. Its competing phases and elements may have used any of our builds. Put on one zero, their energies agreed within 0.13 meV per atom in nine of ten, but about one magnetic run in fifty ended in another state."}, "notes": ["A learned potential took the relaxation's first steps, and DFT finished it. No distortion of lower symmetry was looked for, except any that an order of spins or orbitals brings, so the crystal may be unstable against one.", "The hull is built from a list of measured and predicted phases of these elements, in the same method. Most of those were relaxed by a learned potential and then loosely by DFT, which in a few left the potential's cell as it was.", "In our tests the cohesive energies of 22 transition metals missed by 0.4 eV per atom on average, and a compound carries its elements' errors in proportion.", "A label such as Sr1 counts that element's sites, in the structure's order.", "The formation energy is relative to fcc Sr (ferromagnetic in r²SCAN, unlike the real metal; the moments lower that metal by about 8 meV per Sr atom), bcc Nb and O₂ molecules.", "Our list of phases has no other structure of this formula, so none was compared.", "In a wide-gap oxide of Ti, V, Nb, Ta, Mo or W, the gap in r²SCAN is typically 0 to 15% below the measured edge of absorption, by our tests."], "structure": {"cell": {"a": 5.952, "b": 5.962, "c": 19.284, "alpha": 81.7, "beta": 82.42, "gamma": 60.09}, "sites": [["Sr", "1a", 0, 0, 0], ["Sr", "1a", 0.0257, 0.081, 0.8166], ["Sr", "1a", 0.177, 0.2625, 0.402], ["Sr", "1a", 0.2273, 0.3586, 0.2186], ["Sr", "1a", 0.3091, 0.3161, 0.0301], ["Sr", "1a", 0.3882, 0.4441, 0.689], ["Sr", "1a", 0.4734, 0.5877, 0.5004], ["Sr", "1a", 0.5252, 0.6342, 0.3178], ["Sr", "1a", 0.6641, 0.7178, 0.9011], ["Sr", "1a", 0.6924, 0.7954, 0.7183], ["Sr", "1a", 0.8271, 0.8905, 0.5292], ["Sr", "1a", 0.8774, 0.0428, 0.1888], ["Nb", "1a", 0.0281, 0.2454, 0.6093], ["Nb", "1a", 0.342, 0.3997, 0.8596], ["Nb", "1a", 0.6742, 0.6796, 0.1093], ["Nb", "1a", 0.8483, 0.9568, 0.359], ["O", "1a", 0.0065, 0.6797, 0.1093], ["O", "1a", 0.0528, 0.5182, 0.7954], ["O", "1a", 0.0836, 0.0691, 0.2964], ["O", "1a", 0.0968, 0.6719, 0.9236], ["O", "1a", 0.1479, 0.7031, 0.4167], ["O", "1a", 0.1601, 0.0632, 0.529], ["O", "1a", 0.1831, 0.4761, 0.5817], ["O", "1a", 0.2153, 0.1081, 0.6901], ["O", "1a", 0.2337, 0.1548, 0.9126], ["O", "1a", 0.4443, 0.6453, 0.802], ["O", "1a", 0.4863, 0.8041, 0.0288], ["O", "1a", 0.5194, 0.0392, 0.1369], ["O", "1a", 0.5411, 0.5553, 0.1898], ["O", "1a", 0.5443, 0.2005, 0.3047], ["O", "1a", 0.5903, 0.1199, 0.7984], ["O", "1a", 0.6244, 0.8425, 0.422], ["O", "1a", 0.6283, 0.2911, 0.9244], ["O", "1a", 0.6967, 0.5777, 0.6097], ["O", "1a", 0.7522, 0.2404, 0.4214], ["O", "1a", 0.7976, 0.0904, 0.6361], ["O", "1a", 0.9023, 0.32, 0.0817], ["O", "1a", 0.9294, 0.6883, 0.2941]], "relaxed_in": "r²SCAN", "before_relaxation": {"source": "a calculated one from the Alexandria database", "space_group": "P1", "cell": {"a": 6.027, "b": 6.03, "c": 19.453, "alpha": 81.73, "beta": 82.44, "gamma": 60.2}, "sites": [["Sr", "1a", 0, 0, 0], ["Sr", "1a", 0.0279, 0.0807, 0.8163], ["Sr", "1a", 0.1789, 0.2605, 0.4031], ["Sr", "1a", 0.2263, 0.36, 0.2197], ["Sr", "1a", 0.3068, 0.3156, 0.0314], ["Sr", "1a", 0.3908, 0.4403, 0.6892], ["Sr", "1a", 0.474, 0.588, 0.5007], ["Sr", "1a", 0.5247, 0.6347, 0.318], ["Sr", "1a", 0.6636, 0.7179, 0.9021], ["Sr", "1a", 0.6925, 0.7953, 0.7193], ["Sr", "1a", 0.8313, 0.8879, 0.5301], ["Sr", "1a", 0.8732, 0.0455, 0.1889], ["Nb", "1a", 0.0283, 0.2452, 0.6099], ["Nb", "1a", 0.3425, 0.3994, 0.8604], ["Nb", "1a", 0.6744, 0.6802, 0.1099], ["Nb", "1a", 0.8489, 0.9572, 0.3596], ["O", "1a", 0.0069, 0.6811, 0.1099], ["O", "1a", 0.0537, 0.5166, 0.7951], ["O", "1a", 0.0857, 0.0678, 0.2964], ["O", "1a", 0.0929, 0.6698, 0.9251], ["O", "1a", 0.1492, 0.6997, 0.4172], ["O", "1a", 0.1608, 0.0617, 0.5292], ["O", "1a", 0.1844, 0.4768, 0.582], ["O", "1a", 0.2173, 0.1064, 0.6908], ["O", "1a", 0.2351, 0.1502, 0.9125], ["O", "1a", 0.4421, 0.6487, 0.8028], ["O", "1a", 0.4855, 0.8055, 0.029], ["O", "1a", 0.5178, 0.0416, 0.1379], ["O", "1a", 0.541, 0.5548, 0.1907], ["O", "1a", 0.5418, 0.2044, 0.3056], ["O", "1a", 0.5946, 0.12, 0.7987], ["O", "1a", 0.6225, 0.8454, 0.4235], ["O", "1a", 0.6262, 0.2938, 0.9261], ["O", "1a", 0.6966, 0.5782, 0.6103], ["O", "1a", 0.7554, 0.2411, 0.4224], ["O", "1a", 0.7969, 0.0893, 0.6369], ["O", "1a", 0.9029, 0.3192, 0.0819], ["O", "1a", 0.9236, 0.691, 0.2938]]}}, "values": {"formation_energy_eV_per_atom": -3.145, "energy_above_hull_meV_per_atom": 0, "cohesive_energy_eV_per_atom": 6.03, "band_gap_eV": 4.04, "gap_is_direct": false, "least_direct_gap_eV": 4.09, "density_g_per_cm3": 5.03, "volume_Å3_per_atom": 15.41, "magnetic_order": "none", "dimensions_of_bonding": 3, "is_polar": true, "nearest_neighbours_Å": {"Nb–O": 1.87, "Sr–O": 2.4}, "neighbours": {"Sr1, Sr4, Sr7 and Sr10": "6 O at 2.40 to 2.63 Å", "Sr2, Sr3, Sr8 and Sr9": "7 O at 2.54 to 2.91 Å [more O from 3.36 Å]", "Sr5, Sr6, Sr11 and Sr12": "7 O at 2.47 to 2.76 Å", "Nb1 and Nb3": "5 O at 1.87 to 1.99 Å [NbO₅ trigonal bipyramid]", "Nb2 and Nb4": "6 O at 1.98 to 2.03 Å [NbO₆ octahedron]", "O1, O2, O3, O4, O5, O9, O10, O14, O15, O16, O17, O18, O19 and O22": "1 Nb at 1.98 to 2.03 Å and 4 Sr at 2.40 to 2.91 Å", "O6, O7, O8, O11, O12, O13, O20 and O21": "1 Nb at 1.87 to 1.99 Å and 3 Sr at 2.44 to 2.69 Å"}, "shortest_distances_of_other_pairs_Å": {"Sr–Nb": 3.24, "Sr–Sr": 3.34}, "lowest_mixture_of_other_formulas": [{"formula": "Sr4Nb2O9", "space_group": "P6_3/m", "share_of_atoms": 0.789, "formation_energy_eV_per_atom": -3.182, "structure_is_from": "the Materials Project"}, {"formula": "SrO", "space_group": "Fm-3m", "share_of_atoms": 0.21, "formation_energy_eV_per_atom": -2.976, "structure_is_from": "the Materials Project"}], "energy_above_that_mixture_meV_per_atom": -7}, "notes_on_the_results": {"notes": ["Through its 6 to 7 O, each Sr shares faces with 1 to 2 Sr and 0 to 1 Nb, edges with 3 to 5 Sr and 0 to 3 Nb, and corners with 4 to 9 Sr and 0 to 6 Nb. Through their 5 O, Nb1 and Nb3 each share edges with 4 Sr, and corners with 8 Sr. Through their 6 O, Nb2 and Nb4 each share faces with 2 Sr, edges with 6 Sr, and corners with 6 Sr.", "The relaxed crystal is itself among the listed phases, one from Alexandria.", "No moments survive from a start with parallel spins.", "The band gap is indirect, from the zone-boundary point k = (0, 0.5, 0.5) to Γ. The least direct gap lies at Γ. Here k is in the reciprocal axes of the conventional cell."]}, "run_times": {"relaxation_and_ground_state": ["The learned potential PET-MAD, first guess at the structure, which DFT may not use (38 atoms): 27 s on 4 vCPUs (AMD EPYC).", "r²SCAN single point, 2 runs (38 atoms): 21 s (16 k-points, spin-polarised) and 50 s (84 k-points) on 16 vCPUs (AMD EPYC).", "r²SCAN relaxation (38 atoms, 16 k-points, 6 steps): 25 s on 16 vCPUs (AMD EPYC).", "r²SCAN single point with band energies, 3 runs (38 atoms, 16 k-points): from 21 s (bands at 15 k-points) to 64 s (bands at 74 k-points) on 16 vCPUs (AMD EPYC), summing to 2.0 min.", "Together these used 59 vCPU-minutes."]}}